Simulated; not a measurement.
{"formula": "Bi3WO7", "space_group": "C2", "property": "relaxed structure and formation energy", "method": {"name": "r²SCAN+U (U = 3 eV on W)", "program": "dft", "known_error": "On oxides and halides with a U in our tests, it missed measured formation enthalpies by 0.03 eV per atom and volumes by 1% on average."}, "notes": ["DFT took every step of the relaxation. No distortion of lower symmetry was looked for, except any that an order of spins or orbitals brings, so the crystal may be unstable against one.", "The values with spin–orbit coupling rest on a further run, with no atom moved and the spins started along c. All the others leave it out. Without spin–orbit coupling, the formation energy of a compound of Pb or Bi is probably too low.", "The hull is built from a list of measured and predicted phases of these elements, in the same method. Most of those were relaxed by a learned potential and then loosely by DFT, which in a few left the potential's cell as it was.", "The energies of the metals with a U, and of O₂, F₂ and Cl₂, each have a shift that is fitted to measured formation enthalpies.", "A label such as Bi1 counts that element's sites, in the structure's order.", "The formation energy is relative to rhombohedral Bi, W's fitted energy and O₂'s fitted energy.", "Our list of phases has no other structure of this formula, so none was compared.", "Its gap is called direct or indirect in the zone of the magnetic cell, which is twice as large as the crystal's primitive cell and folds its bands.", "The formation energy isn't corrected for spin–orbit coupling.", "The gap in r²SCAN+U may be too narrow, but a U on Mo or W can also open a gap in a crystal that is really a metal.", "The magnetic orders were compared without spin–orbit coupling, which is strong on W, and can change which is lowest.", "r²SCAN+U can choose the wrong magnetic order, or give one to a crystal that really has none.", "A U can give moments to a compound with one d electron that really has none, as it does the metal SrVO₃, and VO₂, whose ions really pair.", "With a U, an order of the d orbitals can distort a crystal far more than it really does."], "caution": "Some of these results are doubtful; see the notes after them.", "structure": {"cell": {"a": 7.766, "b": 11.04, "c": 7.621, "beta": 90.98}, "sites": [["Bi", "4c", 0.0475, 0, 0.2489], ["Bi", "4c", 0.2337, 0.2602, 0.0203], ["Bi", "4c", 0.2386, 0.7419, 0.4929], ["W", "4c", 0.0054, 0.4914, 0.2504], ["O", "2a", 0, 0.1513, 0], ["O", "2a", 0, 0.4215, 0], ["O", "2a", 0, 0.8905, 0], ["O", "2b", 0, 0.1583, 0.5], ["O", "2b", 0, 0.5293, 0.5], ["O", "2b", 0, 0.8771, 0.5], ["O", "4c", 0.1586, 0.6081, 0.1957], ["O", "4c", 0.1645, 0.3532, 0.2883], ["O", "4c", 0.202, 0.6103, 0.778], ["O", "4c", 0.2056, 0.379, 0.7199]], "relaxed_in": "r²SCAN+U (U = 3 eV on W)", "before_relaxation": {"source": "a calculated one from the Alexandria database", "space_group": "C222_1", "cell": {"a": 7.931, "b": 10.956, "c": 7.674}, "sites": [["Bi", "4a", 0.0422, 0, 0], ["Bi", "8c", 0.2363, 0.2595, 0.7552], ["W", "4a", 0.5026, 0, 0], ["O", "4b", 0, 0.133, 0.25], ["O", "4b", 0, 0.5618, 0.25], ["O", "4b", 0, 0.8623, 0.25], ["O", "8c", 0.1714, 0.3717, 0.0379], ["O", "8c", 0.2002, 0.3853, 0.4616]]}}, "values": {"formation_energy_eV_per_atom": -1.634, "energy_above_hull_meV_per_atom": 80, "band_gap_eV": 1.68, "gap_is_direct": true, "least_direct_gap_eV": 1.68, "density_g_per_cm3": 9.38, "volume_Å3_per_atom": 14.85, "magnetic_order": "antiferromagnetic", "kind_of_order_is_decided_in_this_method": true, "net_moment_μB_per_formula_unit": 0.0, "band_gap_with_spin_orbit_eV": 1.24, "dimensions_of_bonding": 3, "is_polar": true, "nearest_neighbours_Å": {"W–O": 1.81, "Bi–O": 2.18}, "neighbours": {"Bi1": "6 O at 2.27 to 2.62 Å", "Bi2": "7 O at 2.18 to 2.64 Å", "Bi3": "7 O at 2.19 to 2.99 Å", "W": "6 O at 1.81 to 2.09 Å [WO₆ octahedron, uneven bonds, angles 77 to 100°]", "O1": "4 Bi (2 at 2.18 and 2 at 2.55 Å, the nearest two 113° apart)", "O2": "2 W at 2.06 Å (136° apart) and 2 Bi at 2.55 Å", "O3 and O6": "4 Bi at 2.27 to 2.53 Å", "O4": "4 Bi (2 at 2.23 and 2 at 2.62 Å, the nearest two 131° apart)", "O5": "2 W at 1.95 Å (155° apart) and 2 Bi at 2.99 Å", "O7": "1 W at 1.81 Å and 2 Bi at 2.50 and 2.77 Å", "O8": "1 W at 1.98 Å and 2 Bi at 2.19 and 2.36 Å", "O9 and O10": "1 W at 2.07 to 2.09 Å and 3 Bi (2 at 2.27 to 2.35 and 1 at 2.63 to 2.64 Å)"}, "shortest_distances_of_other_pairs_Å": {"Bi–W": 3.56, "Bi–Bi": 3.64, "W–W": 3.81}, "lowest_mixture_of_other_formulas": [{"formula": "Bi2WO6", "space_group": "Pca2_1", "share_of_atoms": 0.818, "formation_energy_eV_per_atom": -1.84, "structure_is_from": "the Materials Project"}, {"formula": "Bi2O3", "space_group": "P2_1/c", "share_of_atoms": 0.151, "formation_energy_eV_per_atom": -1.373, "structure_is_from": "the Materials Project"}, {"formula": "Bi", "share_of_atoms": 0.03}], "energy_above_that_mixture_meV_per_atom": 80, "lower_form_from_a_second_start": {"space_group": "P1", "cell": {"a": 6.703, "b": 6.73, "c": 7.639, "alpha": 90.25, "beta": 90.3, "gamma": 108.12}, "sites": [["Bi", "1a", 0, 0, 0], ["Bi", "1a", 0.0176, 0.0603, 0.4856], ["Bi", "1a", 0.445, 0.9836, 0.2545], ["Bi", "1a", 0.4887, 0.5246, 0.5197], ["Bi", "1a", 0.5223, 0.5215, 0.0066], ["Bi", "1a", 0.5635, 0.0633, 0.7554], ["W", "1a", 0.0076, 0.5103, 0.2502], ["W", "1a", 0.0176, 0.5262, 0.7509], ["O", "1a", 0.0685, 0.4387, 0.5015], ["O", "1a", 0.0917, 0.803, 0.705], ["O", "1a", 0.0995, 0.8408, 0.2812], ["O", "1a", 0.3034, 0.5037, 0.7916], ["O", "1a", 0.3156, 0.5924, 0.2145], ["O", "1a", 0.3498, 0.1612, 0.0455], ["O", "1a", 0.3667, 0.1733, 0.4708], ["O", "1a", 0.6253, 0.8744, 0.974], ["O", "1a", 0.6343, 0.8942, 0.5404], ["O", "1a", 0.7035, 0.4569, 0.7165], ["O", "1a", 0.7425, 0.5084, 0.3072], ["O", "1a", 0.9151, 0.2001, 0.7907], ["O", "1a", 0.9575, 0.2044, 0.2163], ["O", "1a", 0.9658, 0.5596, 0.0007]]}}, "notes_on_the_results": {"notes": ["The crystal's relaxation began in space group C222_1 with 22 atoms in the primitive cell, and didn't keep that symmetry.", "Started from a learned potential's guess instead, DFT relaxes the crystal into another form, with space group P1 and 14.89 Å³ per atom, which is 4 meV per atom lower. That form is antiferromagnetic, with moments of up to 0.40 μB within atomic spheres.", "Neighbours in that form: Bi1 and Bi5 have 7 O at 2.17 to 2.90 Å. Bi2 and Bi4 have 7 O at 2.22 to 2.70 Å. Bi3 has 6 O (3 at 2.21 to 2.25 and 3 at 2.52 to 2.68 Å). Bi6 has 6 O (3 at 2.13 to 2.26 and 3 at 2.54 to 2.83 Å) [1 more O at 3.12 Å]. W1 and W2 have 6 O at 1.81 to 2.13 Å [WO₆ octahedron, uneven bonds, angles 78 to 100°]. O1 has 2 W at 2.05 Å (138° apart) and 2 Bi at 2.46 and 2.70 Å. O2 has 1 W at 1.81 Å and 2 Bi at 2.57 and 2.78 Å. O3 and O5 have 1 W at 1.98 to 2.13 Å and 3 Bi at 2.22 to 2.70 Å. O4 and O13 have 1 W at 1.99 to 2.00 Å and 2 Bi at 2.17 to 2.41 Å. O6 has 4 Bi (3 at 2.21 to 2.36 and 1 at 2.83 Å). O7 has 4 Bi (3 at 2.23 to 2.28 and 1 at 2.76 Å). O8 has 4 Bi at 2.22 to 2.67 Å. O9 has 4 Bi at 2.13 to 2.68 Å. O10 has 1 W at 2.02 Å and 3 Bi (1 at 2.22, 1 at 2.54 and 1 at 2.63 Å). O11 has 1 W at 1.83 Å and 2 Bi at 2.38 and 2.74 Å. O12 has 1 W at 2.11 Å and 3 Bi (1 at 2.26, 1 at 2.28 and 1 at 2.68 Å). O14 has 2 W at 1.97 Å (152° apart) and 2 Bi at 2.90 Å. The shortest Bi–Bi distance is 3.54 Å, Bi–W 3.55 Å and W–W 3.82 Å.", "The other values and the later notes are of the crystal, and not of that form.", "Occupations of the d shells' natural orbitals, out of 1 for each spin, with U = 3 eV on W: W, majority 0.95, 0.38, 0.36, 0.33, 0.31 and minority 0.36, 0.34, 0.27, 0.26, 0.18.", "The electrons with a U may settle in several states, and this is the lowest that a search found in this cell. The orbitals with a U have less symmetry than the starting structure, and the atoms were free to follow.", "Its band edges weren't searched for again with spin–orbit coupling, so its gap with that may be too wide."]}, "run_times": {"relaxation_and_ground_state": ["The learned potential PET-MAD, first guess at the structure, which DFT may not use (22 atoms): 14 s on 4 vCPUs (AMD EPYC).", "r²SCAN+U single point, 16 runs (22 atoms): from 18 s (36 k-points, light settings) to 5.3 min (32 k-points, spin-polarised) on 4 vCPUs (AMD EPYC), summing to 21 min.", "r²SCAN+U single point, 62 runs (spin-polarised): from 15 s (44 atoms, 8 k-points, light settings) to 6.0 min (44 atoms, 72 k-points) on 16 vCPUs, summing to 74 min.", "r²SCAN+U search for the lowest filling of the orbitals, 5 runs (22 atoms, 8 k-points, spin-polarised, light settings): 1.7 to 9.2 min each on 4 vCPUs (AMD EPYC), summing to 20 min.", "r²SCAN+U search for the lowest filling of the orbitals, 2 runs (44 atoms, spin-polarised, light settings): 24 s (9 k-points) and 26 s (6 k-points) on 16 vCPUs (AMD EPYC).", "r²SCAN+U relaxation, 11 runs (spin-polarised): from 28 s (22 atoms, 3×3×3 k-mesh, 2 steps) to 15 min (44 atoms, 72 k-points, 2 steps) on 16 vCPUs, summing to 43 min.", "r²SCAN+U relaxation, unconverged (44 atoms, 18 k-points, spin-polarised, 30 steps): 25 min on 16 vCPUs (Intel Xeon).", "r²SCAN+U single point with band energies, 2 runs (44 atoms, 64 k-points, spin-polarised): 3.2 min (bands at 27 k-points) and 3.4 min (bands at 42 k-points) on 16 vCPUs (AMD EPYC).", "r²SCAN+U+SOC single point with band energies (44 atoms, 12 k-points, bands at 9 k-points): 7.6 min on 16 vCPUs (AMD EPYC).", "Together these used 44 vCPU-hours."]}}